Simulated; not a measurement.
{"formula": "TlSrMnCl5", "space_group": "C2/c", "property": "magnetic ground state among collinear orders", "method": {"name": "r²SCAN+U+rVV10 (U = 1.7 eV on Mn)", "program": "dft", "known_error": "On oxides and halides with a U in our tests, it told rightly whether a magnet has a net moment or is an antiferromagnet in 158 of 184, missed measured ordered moments by 0.3 μB on average, and gave an order to 10 of 11 that really have none. Its competing phases and elements may have used any of our builds. Put on one zero, their energies agreed within 0.13 meV per atom in nine of ten, but about one magnetic run in fifty ended in another state."}, "notes": ["The moments are spins alone, and a site's is that within a sphere whose radius is about 0.4 of its atom's shortest bond.", "A label such as Cl2 counts that element's sites, in the structure's order.", "The values with spin–orbit coupling rest on a further run, with no atom moved and the spins started along c. All the others leave it out.", "In our tests on five chlorides and bromides, the gap in r²SCAN with a U was up to 1.5 eV too narrow.", "With spin–orbit coupling a gap in r²SCAN+U+rVV10 is usually too narrow, so it needn't be nearer the real one than the gap without."], "caution": "Some of these results are doubtful; see the notes after them.", "structure": {"cell": {"a": 8.912, "b": 12.336, "c": 9.767, "beta": 111.52}, "sites": [["Tl", "4e", 0, 0.3513, 0.25], ["Sr", "4a", 0, 0, 0], ["Mn", "4e", 0, 0.6799, 0.25], ["Cl", "4e", 0, 0.1075, 0.25], ["Cl", "8f", 0.1306, 0.2076, 0.631], ["Cl", "8f", 0.1705, 0.4289, 0.9474]], "relaxed_in": "r²SCAN+U+rVV10 (U = 1.7 eV on Mn)", "starting_structure": "a calculated one from the Alexandria database"}, "values": {"magnetic_order": "antiferromagnetic", "kind_of_order_is_decided_in_this_method": false, "net_moment_μB_per_formula_unit": 0.0, "site_moments_μB": {"Mn": [4.35, -4.35], "Cl2": [0.03, -0.03], "Cl3": [0.03, -0.03]}, "with_spin_orbit": {"sizes_of_spin_moments_μB": {"Mn": 4.35}}, "without_it_on_the_same_k_points": {"sizes_of_spin_moments_μB": {"Mn": 4.35}}, "list_of_orders": [{"order": "spins opposed in half of the Mn–Mn pairs at 5.54 Å and none at 6.60 Å", "energy_meV_per_magnetic_atom": -0.2}, {"order": "spins opposed in none of the Mn–Mn pairs at 5.54 Å and half at 6.60 Å", "energy_meV_per_magnetic_atom": -0.2}, {"order": "spins opposed in all of the Mn–Mn pairs at 5.54 Å and half at 6.60 Å", "energy_meV_per_magnetic_atom": -0.2}, {"order": "spins opposed in half of the Mn–Mn pairs at 5.54 Å and all at 6.60 Å", "energy_meV_per_magnetic_atom": -0.2}, {"order": "the ground state's order (spins opposed in all of the Mn–Mn pairs at 5.54 Å and all at 6.60 Å)", "energy_meV_per_magnetic_atom": -0.2}, {"order": "parallel spins", "energy_meV_per_magnetic_atom": 0}]}, "ground_state": {"method": "r²SCAN+U+rVV10", "program": "dft", "energy_above_hull_meV_per_atom": 99}, "notes_on_the_results": {"notes": ["By their coarse meshes of k-points, the list's energies can be several meV off.", "The lowest orders that were compared lie within 1 meV per magnetic atom of each other, so in this method the crystal would order only below about 10 K, if at all, unless other pairs of spins couple more strongly.", "The magnetic order is undecided, since the lowest states are too close to rank with confidence. One of them has a net moment of 5.0 μB per formula unit, and the values are for another. Spins are opposed in all of the Mn–Mn pairs at 5.54 Å and in all at 6.60 Å. The spins form alternating (001) layers, 4.5 Å apart.", "This is the lowest state found from nine collinear starts. The list's distances and energies, per Mn, are from rougher runs with fewer k-points, on the structure relaxed from parallel spins. With the full k-points, and relaxed only where that promised a gain, this state lies 0.1 meV per Mn below parallel spins. Relaxing this order promised next to no gain, so its structure is the one to which the parallel start relaxed. The order that is lowest in the list has no final run to set against this one, so the pattern of the opposed spins is in doubt. The gap depends on the order: in r²SCAN+U+rVV10 and on the same k-points, another state, with a net moment of 5.0 μB per formula unit, has a gap that is 0.05 eV narrower. In the rougher runs, an opposed order at −0.2 meV per Mn has a gap in r²SCAN+U+rVV10 that is 0.13 eV wider than parallel spins'. The list leaves out further states, from −0.1 up."]}}